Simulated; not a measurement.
{"formula": "YNbN2", "space_group": "P6_3/mmc", "property": "refractive index and optical absorption", "method": {"name": "r²SCAN by independent particles, moved to HSE06's gap, without excitons, local fields, phonons or spin–orbit coupling", "program": "dft", "known_error": "In our tests on 54 crystals with direct gaps over 1.2 eV, it missed the refractive index measured below the gap by 3% on average, while Abbe numbers were about a quarter too high, and absorption near the edge was often only half the measured."}, "caution": "Some of these results are doubtful; see the notes after them.", "structure": {"cell": {"a": 3.188, "c": 11.062}, "sites": [["Y", "2a", 0, 0, 0], ["Nb", "2c", "1/3", "2/3", 0.25], ["N", "4f", "1/3", "2/3", 0.632]], "relaxed_in": "r²SCAN", "starting_structure": "a calculated one, made by putting other elements into a structure from the Materials Project or the Crystallography Open Database and relaxing it with the learned potential PET-OMat"}, "values": {"refractive_index_at_long_wavelengths": 4.13, "electronic_permittivity": 17.0, "refractive_index_at_589_nm": 4.45, "refractive_index_at_589_nm_by_polarisation": {"across c": 4.45, "along c": 4.47}, "birefringence_at_long_wavelengths": 0.546, "birefringence_at_589_nm": 0.02, "abbe_number": null, "onset_of_direct_absorption_at_1_per_μm_eV": 0.78, "onset_above_band_gap_eV": 0.43, "onset_of_direct_absorption_at_10_per_μm_eV": 1.7, "direct_absorption_at_589_nm_per_μm": 47, "efficiency_of_an_ideal_solar_cell_0.5_μm_thick_by_direct_absorption_percent": 5.5}, "ground_state": {"method": "r²SCAN", "program": "dft", "energy_above_hull_meV_per_atom": 0, "magnetic_order": "none"}, "notes_on_the_results": {"notes": ["Every transition is moved up by 0.33 eV, which makes the least direct gap 0.76 eV, as in HSE06. The band gap in HSE06 is 0.34 eV, and without phonons nothing is absorbed between the two.", "The transition across r²SCAN's least direct gap, at Γ, is allowed: its Kane energy 2|p|²/m is 4.91 eV, as a mean over polarisations (7.4 across c and 0.00 along c). That is summed over the 2 transitions within about 0.03 eV of the lowest.", "Some polarisation reaches 1 per μm at 0.77 eV, and at 1.59 eV all of them do, a spread of 0.83 eV. By axis, it is first reached at 0.77 eV across c and 1.59 eV along c.", "Up to 8 eV, the mean ε₂, smoothed, has peaks of 19 at 2.0 eV and 22 at 3.2 eV.", "Light of 589 nm lies above the direct gap, so the index there is the real part of a complex one, which we haven't tested and which can change fast with the wavelength. The mean index doesn't rise from 656 nm to 486, where it is 5.19 and 4.14, so it has no Abbe number.", "Sunlight (AM1.5G) offers 67.9 mA/cm² above the band gap of 0.34 eV, of which a film 500 nm thick on a mirror, with no reflection at its front, absorbs 55.0 by direct transitions. With only the radiative loss of a perfect absorber with that gap, a film's efficiency would be 5.5%.", "Spin–orbit coupling, which is left out, narrows the least direct gap by 0.06 eV, and may move the onsets by as much.", "The onsets share the error of HSE06's gap. In our tests on 27 semiconductors to which it gave under 1 eV, HSE06 missed the measured gap by 0.2 eV on average.", "The remaining notes are on the crystal's structure and ground state.", "In r²SCAN, a gap as narrow as this crystal's is often half the real one, or less."]}, "run_times": {"this_property": ["HSE06 single point with band energies, 2 runs (8 atoms, 243 k-points, bands at 3 k-points): 17 to 22 s each on 16 vCPUs (AMD EPYC).", "HSE06 single point (8 atoms, 243 k-points): 19 s on 16 vCPUs (AMD EPYC).", "r²SCAN single point with independent-particle optics, 2 runs (8 atoms, 784 k-points): 14 s (1 k-point for the optics, 30 empty bands) and 4.1 min (43 empty bands) on 4 vCPUs (AMD EPYC).", "Together these used 33 vCPU-minutes."]}}